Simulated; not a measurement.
{"formula": "SrAg2CoF8", "space_group": "P1", "property": "surface energy and band edges", "of": {"face": "(1 1 0)", "terminations": ["2.5 F (out of 3 F), with F at 0.57 Å beneath it as cut", "0.5 F (out of 3 F), with 3 F at 1.20 Å and F at 1.80 Å beneath it as cut"]}, "method": {"name": "r²SCAN+U (U = 2.3 eV on Co) on a slab", "program": "dft"}, "notes": ["The cut shares one plane's atoms unevenly between the two sides, and a face that ends in a whole plane can have very different values.", "The cut breaks 8.0 Ag–F (2.21 to 2.64 Å), 5.0 Sr–F (2.43 to 2.61 Å) and 1.0 Co–F (2.00 Å) bonds per nm², for the two new faces together.", "The slab's two sides differ, so its energy and stress are their means, and any pair of numbers is in the order of the terminations.", "In the slab's middle, the orbitals that have a U started from the crystal's own filling. Near its faces they went on from a thinner slab's, which had started from that too. The free atoms were slightly shaken. The outer ions' other fillings weren't searched, and one may lie lower.", "The slab is bare and stoichiometric. A learned potential (PET-OMat) chose its cut and starting positions, from which r²SCAN+U relaxed it, with its middle held.", "The remaining notes are on the crystal's structure and ground state.", "r²SCAN+U can choose the wrong magnetic order, or give one to a crystal that really has none.", "With a U, an order of the d orbitals can distort a crystal far more than it really does."], "caution": "Some of these results are doubtful; see the notes after them.", "structure": {"cell": {"a": 5.409, "b": 5.443, "c": 6.482, "alpha": 110.43, "beta": 110.88, "gamma": 91.14}, "sites": [["Ag", "1a", 0, 0, 0], ["Ag", "1a", 0.2626, 0.7435, 0.5004], ["Sr", "1a", 0.5298, 0.4799, 0.0011], ["Co", "1a", 0.7592, 0.2446, 0.5005], ["F", "1a", 0.0933, 0.2242, 0.7144], ["F", "1a", 0.1961, 0.6767, 0.1563], ["F", "1a", 0.3221, 0.8098, 0.8432], ["F", "1a", 0.4332, 0.2735, 0.2784], ["F", "1a", 0.5972, 0.0835, 0.6664], ["F", "1a", 0.7229, 0.5708, 0.719], ["F", "1a", 0.7857, 0.9123, 0.2866], ["F", "1a", 0.9239, 0.4122, 0.3414]], "relaxed_in": "r²SCAN+U (U = 2.3 eV on Co)", "starting_structure": "a calculated one from the Alexandria database", "slab": {"atoms": 144, "thickness_A": 19.7, "surface_cell": {"a": 6.48, "b": 15.5, "gamma": 90.2}}}, "values": {"mean_surface_energy_J_per_m2": null, "ionisation_energy_eV": null, "electron_affinity_eV": null}, "ground_state": {"method": "r²SCAN+U", "program": "dft", "energy_above_hull_meV_per_atom": 26, "magnetic_order": "antiferromagnetic", "kind_of_order_is_decided_in_this_method": false}, "notes_on_the_results": {"notes": ["The slab, or the cell that it's set against, may not have kept the crystal's state of spins and orbitals, since the slab has under a quarter of that cell's gap. So its figures are unreliable, and none is given as a value.", "The remaining notes are on the crystal's structure and ground state.", "The crystal's structure is within 0.1 Å of space group C2.", "The crystal's relaxation began in space group I-4 with 12 atoms in the primitive cell, and didn't keep that symmetry.", "The magnetic order is undecided, since the states that were compared may fill their orbitals differently.", "Against the structure on which the magnetic orders were first compared, the lowest one's relaxation strains the crystal by up to 5.5% and shifts atoms by up to 1.09 Å.", "The crystal has moments on Ag, which has no U, and in our tests on such compounds the gap in r²SCAN+U was typically a third of HSE06's."], "on_the_method": {"known_error": "None applies, since it gives no value."}}, "run_times": {"this_property": ["The learned potential PET-OMat, first guess at the structure, which DFT may not use (24 atoms): 5 s on 4 vCPUs (AMD EPYC).", "The learned potential PET-OMat, screening and relaxations of candidate slabs, 3 runs (at most 96 atoms): from 2.5 min (1 face) to 6.4 min (13 faces) on 16 vCPUs, summing to 12 min.", "r²SCAN+U single point, 21 runs (spin-polarised): from 46 s (24 atoms, 105 k-points) to 52 min (144 atoms, 10 k-points, cell with vacuum) on 16 vCPUs, summing to 4.2 h.", "r²SCAN+U single point, 4 runs (spin-polarised, cell with vacuum): from 16 min (120 atoms, 54 k-points) to 62 min (144 atoms, 36 k-points) on 32 vCPUs (Intel Xeon), summing to 2.4 h.", "r²SCAN+U relaxation in a fixed cell, 15 runs (spin-polarised): from 2.6 min (24 atoms, 110 k-points, 6 steps) to 38 min (144 atoms, 8 k-points, cell with vacuum, 9 steps) on 16 vCPUs (Intel Xeon), summing to 3.6 h.", "r²SCAN+U relaxation in a fixed cell, 2 runs (spin-polarised, cell with vacuum): 26 min (120 atoms, 24 k-points, 8 steps) and 68 min (144 atoms, 18 k-points, 17 steps) on 32 vCPUs (Intel Xeon).", "r²SCAN+U single point with band energies, 4 runs (spin-polarised): from 13 s (24 atoms, 24 k-points, bands at 1 k-point) to 24 min (144 atoms, 10 k-points, bands at 17 k-points, cell with vacuum) on 16 vCPUs (Intel Xeon), summing to 45 min.", "r²SCAN+U single point with band energies, 2 runs (bands at 17 k-points, spin-polarised, cell with vacuum): 21 min (120 atoms, 54 k-points) and 25 min (144 atoms, 36 k-points) on 32 vCPUs (Intel Xeon).", "HSE06 single point with band energies (24 atoms, 24 k-points, bands at 1 k-point, spin-polarised): 1.8 min on 16 vCPUs (Intel Xeon).", "HSE06 single point, with its SCF unconverged (48 atoms, 16 k-points, spin-polarised, cell with vacuum): 23 min on 16 vCPUs (Intel Xeon).", "HSE06 single point, with its SCF unconverged (72 atoms, 8 k-points, spin-polarised, cell with vacuum): 34 min on 32 vCPUs (Intel Xeon).", "HSE06 single point, unfinished (48 atoms, 16 k-points, spin-polarised, cell with vacuum): 20 h on 16 vCPUs (Intel Xeon).", "HSE06 single point, unfinished (72 atoms, 8 k-points, spin-polarised, cell with vacuum): 7.5 h on 32 vCPUs (Intel Xeon).", "r²SCAN+U single point, out of memory (144 atoms, 48 k-points, spin-polarised, cell with vacuum): 77 s on 32 vCPUs (Intel Xeon).", "Together these used 878 vCPU-hours.", "These runs were for 5 cuts of its faces together."]}}